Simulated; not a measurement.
{"formula": "VOCl", "space_group": "Pmmn", "property": "relaxed structure and ground state", "method": {"name": "r²SCAN", "program": "VASP 6.6.1", "in_general": "The crystal is relaxed with density functional theory in VASP, a plane-wave PAW code, using r²SCAN, a meta-GGA functional, with spin. DFT starts from a learned potential's guess (PET-MAD or PET-OMat) where that lies near the starting structure, and from the starting structure too where the guess goes far. A few collinear magnetic orders are tried wherever a moment survives, and the relaxation keeps the starting symmetry unless such an order lowers it. All this is at 0 K, for perfectly ordered crystals, without zero-point energy, spin–orbit coupling, a Hubbard U or long-range dispersion forces. VASP gives the energies, forces and stresses, and our own optimiser moves the atoms and the cell, with the stress corrected for the finite cutoff."}, "structure": {"origin_choice": 2, "cell": {"a": 3.304, "b": 3.758, "c": 8.189}, "sites": [["V", "2a", 0.25, 0.25, 0.1122], ["O", "2b", 0.25, 0.75, 0.0452], ["Cl", "2b", 0.25, 0.75, 0.6803]], "relaxed_in": "r²SCAN", "starting_structure": "a measured one from the Crystallography Open Database", "before_relaxation": {"space_group": "Pmmn", "origin_choice": 2, "cell": {"a": 3.3, "b": 3.78, "c": 7.91}, "sites": [["V", "2a", 0.25, 0.25, 0.1148], ["O", "2b", 0.25, 0.75, 0.0458], ["Cl", "2b", 0.25, 0.75, 0.6721]]}}, "values": {"volume_Å3_per_atom": 16.94, "density_g_per_cm3": 3.34, "formation_energy_eV_per_atom": -2.231, "cohesive_energy_eV_per_atom": 5.14, "band_gap_eV": 0.92, "least_direct_gap_eV": 0.98, "magnetic_order": "antiferromagnetic", "net_spin_moment_μB_per_formula_unit": 0.0, "largest_atomic_spin_moment_μB": 1.49}, "measured": ["Measured at an unlisted temperature: a = 3.300 Å, b = 3.780 Å and c = 7.910 Å (Haase and Brauer, Acta Crystallographica B 31, 2521, 1975; COD 2106692). The relaxed volume is 3.0% larger. In the measured cell, the relaxed fractional coordinates put every atom within 0.07 Å of its measured place."], "notes_on_the_results": {"notes": ["Relaxed VOCl: space group Pmmn, 6 atoms in the primitive cell, 16.94 Å³ per atom, 3.34 g/cm³", "Neighbours: V has 4 O (2 at 1.96 and 2 at 2.10 Å) and 2 Cl at 2.37 Å [VO₄Cl₂ octahedron, angles 80 to 104°]. O has 4 V (2 at 1.96 and 2 at 2.10 Å). Cl has 2 V at 2.37 Å (88° apart). The shortest V–V distance is 3.10 Å.", "The strongest bonds, judged by their lengths, form layers, and the shortest contact between those is Cl–Cl at 3.87 Å.", "DFT ends in this structure both from the starting structure and from a learned potential's guess.", "Formation energy: −2.231 eV per atom, from bcc V (space group Im-3m), O₂ molecules and Cl₂ molecules.", "Magnetism: antiferromagnetic, with no net moment. Spins are opposed in half of the V–V pairs at 3.10 Å and in all at 3.30 Å. The spins form alternating (110) layers, 2.5 Å apart. The pairs that O bridges at over 140° are V–O–V at 3.76 Å (147°), all opposed. The moments within atomic spheres, whose radii are about 0.4 of each atom's shortest bond and so grow with it, are V ±1.49 μB.", "This is the lowest state found from nine collinear starts. On the structure relaxed from parallel spins, rougher runs with fewer k-points give the states these energies in meV per V, by the share of V–V pairs that are opposed: this order (half at 3.11 Å, all at 3.33 Å, all at 3.75 Å and half at 6.82 Å), −13.7; half at 3.11 Å, none at 3.33 Å, all at 3.75 Å and half at 6.82 Å, −6.5; 1/4 at 3.11 Å, half at 3.33 Å, half at 3.75 Å and 3/4 at 6.82 Å, −5.8; none at 3.11 Å, none at 3.33 Å, none at 3.75 Å and all at 6.82 Å, −3.0; parallel, 0. With each relaxed and with the full k-points, this state lies 17.9 meV per V below parallel spins. The list leaves out further states, from −0.9 up.", "This order strains the crystal by up to 0.4%, which is averaged out in the structure above.", "Band gap (r²SCAN): 0.92 eV, indirect. The least direct gap is 0.98 eV. That is in the zone of the magnetic cell, which is twice as large as the crystal's primitive cell and folds its bands."]}, "run_times": {"this_calculation": ["VASP, r²SCAN single point, 15 runs: from 52 s (6 atoms, 48 k-points, spin-polarised, light settings) to 6.8 min (12 atoms, 40 k-points, spin-polarised, light settings) on 4 vCPUs, summing to 46 min.", "VASP, r²SCAN single point (24 atoms, 32 k-points, spin-polarised, light settings): 8.4 min on 16 vCPUs (AMD EPYC).", "The learned potential PET-OMat, finite-difference Hessian to precondition DFT's relaxation, 7 runs: from 8 s (6 atoms) to 15 s (12 atoms) on 4 vCPUs (AMD EPYC), summing to 74 s.", "VASP, r²SCAN relaxation, 6 runs (spin-polarised): from 1.9 min (6 atoms, 100 k-points, 3 steps) to 13 min (12 atoms, 63 k-points, 5 steps) on 16 vCPUs, summing to 43 min.", "VASP, r²SCAN relaxation (6 atoms, 48 k-points, spin-polarised, 4 steps): 3.9 min on 4 vCPUs (Intel Xeon).", "VASP, r²SCAN single point with band energies (12 atoms, 108 k-points, bands at 275 k-points, spin-polarised): 26 min on 16 vCPUs (Intel Xeon).", "Together these used 24 vCPU-hours."]}}